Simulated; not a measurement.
{"formula": "Si2CN4", "space_group": "Aea2", "property": "a dopant's or impurity's charge states, levels and formation energy", "of": {"defect": "In on Si's site"}, "series": ["Guests on Si's site in Si2CN4 (Aea2)", "In on Si's site in different crystals"], "results": {"r²SCAN": {"method": {"name": "r²SCAN supercell at one k-point, searched from several starting structures in PBEsol, corrected for its size, and set against HSE06's band edges, with the energies of the states that are stable or nearly so from a larger supercell of 168 atoms", "program": "VASP 6.6.1 for the supercells and the alignment of the band edges, and our DFT code for the host's permittivities, gap in HSE06 and competing phases, with our own scripts for the search, the relaxations and the size correction", "known_error": "As it's run here, 23 levels of single acceptors were 0.20 eV from measured ones on average, or 48% of their mean depth, and mostly too deep. It gave no value for 1 more, which may be the harder ones. The tests of the method as it's run here weren't blind: the calculation, and our rules for which values count, were refined after results on those cases had been seen, though nothing was fitted to them. With earlier builds and no larger supercell, a blind test missed our pass mark on 15 acceptors, whose depths were 0.20 eV from measured ones on average (75% of the mean depth), and mostly too large. Localised holes have come out as much as 0.8 eV too deep, which for Zn in Ga₂O₃ was 108% of the measured depth. Formation energies were checked only for 8 interstitial 3d metals in Si, and were 0.43 eV (16%) from measured ones on average, and mostly too low.", "formation_energies": "They are VASP's, all lowered by 0.04 eV, which is our DFT code's difference from it on single points at a charge of −1, each with its own elements. That is because VASP's PAW files here are lighter."}, "values": {"host_band_gap_in_HSE06_eV": 5.77, "stable_charges": [0, -1, -3], "further_charges_may_be_stable": true, "transition_levels": [{"charges": "0/-1", "rests_on": "the carrier's orbital in the distorted cell without it, which avoids self-interaction", "above_valence_band_eV": 1.28, "below_conduction_band_eV": 4.49, "kind": "hole localised at the defect"}, {"charges": "-1/-3", "above_valence_band_eV": 5.2, "below_conduction_band_eV": 0.58}], "formation_energy_with_fermi_level_at_valence_band_top_eV": {"0": 2.4, "-1": 3.68, "-2": 8.94, "-3": 14.08}, "formation_energy_with_fermi_level_in_mid_gap_eV": 0.8, "growth_for_these_energies": {"chemical_potentials_from_elements_at_0_K_eV": {"In": -0.23, "Si": -2.98}, "in_equilibrium_with": ["the phases into which the crystal would decompose, in its place", "elemental C", "solid In₂(CN₂)₃ from the Materials Project", "solid Si₃N₄ from the Materials Project"]}, "unpaired_electrons": {"0": 1, "-1": 0, "-3": 0}, "capture_of_a_carrier": {"charge_before": 0, "captures": "electron", "zero_phonon_line_eV": 4.49, "relaxation_energy_eV": 0.68, "mean_phonon_energy_meV": 81, "huang_rhys_factor": 8.3, "classical_barrier_to_nonradiative_capture_eV": 5.38, "emission_peak_if_radiative_eV": 3.82, "emission_width_at_300_K_eV": 0.58}}, "bader_charges": {"method": "Bader's partition of r²SCAN's density in our DFT code, on VASP's structures and spins, in units of e. They are usually much smaller than formal charges.", "by_the_cell's_charge": {"−1": {"guest": 1.75, "atom_that_it_replaces": 3.25, "nearest_neighbours": [{"element": "N", "count": 4, "mean_charge": -2.03, "in_the_perfect_crystal": -2.26}]}, "−3": {"guest": 0.7, "atom_that_it_replaces": 3.25, "nearest_neighbours": [{"element": "C", "count": 1, "mean_charge": 1.61, "in_the_perfect_crystal": 1.94}, {"element": "N", "count": 4, "mean_charge": -2.08, "in_the_perfect_crystal": -2.26}]}}}, "second_code": {"method": "Our DFT code repeated the stable states in r²SCAN as single points on VASP's structures and spins, with its own PAW files and its own energies of the elements. It then searched each for a lower electronic state, with the spin free and the atoms held. The structures, the band edges, any change in a larger supercell and any hydrogen-like estimate are taken from the first calculation, so those aren't checked. For a localised carrier only the closed shell at its structure was repeated, since its energy is taken from that.", "levels_above_valence_band": {"(0/−1)": {"VASP_eV": 1.28, "dft_eV": 1.29, "difference_as_percent_of_the_gap": 0.1}, "(−1/−3)": {"VASP_eV": 5.2, "dft_eV": 5.19, "difference_as_percent_of_the_gap": -0.1}}, "formation_energy_from_the_elements_in_mid_gap": {"VASP_eV": 3.58, "dft_eV": 3.54, "difference_as_percent": -1.1}, "search_by_charge": {"−1": "It found no state more than 0.05 eV lower.", "−3": "It found no state more than 0.05 eV lower."}}, "g0w0": {"method": "Our DFT code ran G₀W₀ from r²SCAN, without spin–orbit coupling, on the host's own cell, with a k-mesh of 3×3×3, and on the defect's closed shells, with the supercell's 84 sites and one k-point. A closed shell's quasiparticle gives the level with the atoms held, and our own code corrects that for the cell's size, taking its charge as a point. VASP's energy of the relaxation that follows is added where an electron leaves, and subtracted where one arrives. A level that takes several electrons at once is the mean of its steps. These levels weren't converged in the cell's size or checked against measurements, and a d or f level can depend strongly on the functional from which G₀W₀ starts.", "host's_gap_eV": 7.07, "levels": {"(−1/−3)": {"r²SCAN's_level_as_percent_of_HSE06's_gap": 90, "G₀W₀'s_level_above_its_valence_band_eV": 5.96, "as_percent_of_its_gap": 84, "steps": [{"from_charge": -1, "to_charge": -2, "G₀W₀'s_level_with_the_atoms_held_eV": 7.5, "r²SCAN's_relaxation_energy_eV": 1.28, "change_in_a_larger_supercell_eV": 0.04}, {"from_charge": -3, "to_charge": -2, "G₀W₀'s_level_with_the_atoms_held_eV": 4.25, "r²SCAN's_relaxation_energy_eV": 1.3, "change_in_a_larger_supercell_eV": 0.12}]}}}}, "HSE06": {"method": {"name": "HSE06 supercell at one k-point, with the atoms relaxed from where r²SCAN left them after a search in PBEsol, and also from where the other hybrid did, and corrected for its size, with r²SCAN's changes of energy in a larger supercell of 168 atoms", "program": "Our DFT code, after the semilocal runs in VASP 6.6.1, with our own scripts for the search, the relaxations and the size correction", "known_error": "As it's run here, 22 levels of single acceptors were 0.12 eV from measured ones on average, or 29% of their mean depth. It gave no value for 2 more, which may be the harder ones. The tests of the method as it's run here weren't blind: the calculation, and our rules for which values count, were refined after results on those cases had been seen, though nothing was fitted to them. It usually binds a localised hole less deeply than the study in r²SCAN does."}, "values": {"host_band_gap_eV": 5.78, "stable_charges": [0, -1, -3], "further_charges_may_be_stable": true, "transition_levels": [{"charges": "0/-1", "above_valence_band_eV": 0.66, "below_conduction_band_eV": 5.13}, {"charges": "-1/-3", "above_valence_band_eV": 5.28, "below_conduction_band_eV": 0.5}], "capture_of_a_carrier": {"charge_before": 0, "captures": "electron", "zero_phonon_line_eV": 5.13, "relaxation_energy_eV": 0.97, "mean_phonon_energy_meV": 101, "huang_rhys_factor": 9.6, "classical_barrier_to_nonradiative_capture_eV": 4.48, "emission_peak_if_radiative_eV": 4.16, "emission_width_at_300_K_eV": 0.75}}}, "DD-RSH-CAM": {"method": {"name": "DD-RSH-CAM supercell at one k-point, with the atoms relaxed from where r²SCAN left them after a search in PBEsol, and also from where the other hybrid did, and corrected for its size, with r²SCAN's changes of energy in a larger supercell of 168 atoms", "program": "Our DFT code, after the semilocal runs in VASP 6.6.1, with our own scripts for the search, the relaxations and the size correction", "known_error": "As it's run here, 20 levels of single acceptors were 0.53 eV from measured ones on average, or 122% of their mean depth, and mostly too deep. We count that as a miss. It gave no value for 4 more, which may be the harder ones. The tests of the method as it's run here weren't blind: the calculation, and our rules for which values count, were refined after results on those cases had been seen, though nothing was fitted to them. Localised holes have come out over 1 eV too deep, which for Li in MgO is over 150% of the measured depth."}, "values": {"host_band_gap_eV": 7.46, "stable_charges": [1, 0, -1, -3], "further_charges_may_be_stable": true, "transition_levels": [{"charges": "+1/0", "above_valence_band_eV": 0.87, "below_conduction_band_eV": 6.58}, {"charges": "0/-1", "above_valence_band_eV": 1.64, "below_conduction_band_eV": 5.82}, {"charges": "-1/-3", "above_valence_band_eV": 6.41, "below_conduction_band_eV": 1.05}], "capture_of_a_carrier": {"charge_before": 0, "captures": "electron", "zero_phonon_line_eV": 5.82, "relaxation_energy_eV": 1.19, "mean_phonon_energy_meV": 100, "huang_rhys_factor": 12.0, "classical_barrier_to_nonradiative_capture_eV": 4.49, "emission_peak_if_radiative_eV": 4.63, "emission_width_at_300_K_eV": 0.83}}}}, "agreement": "The functionals r²SCAN, HSE06 and DD-RSH-CAM agree that this defect can turn negative (an acceptor level), but not on whether it can also turn positive (a donor level): in r²SCAN and HSE06 it is stable at a charge of 0, −1 and −3; in DD-RSH-CAM at +1, 0, −1 and −3. A level counts here however deep it is, and needn't dope the crystal. Further charges may be stable in each. Of the levels that can be compared, (0/−1) differs most: r²SCAN, HSE06 and DD-RSH-CAM put it 22%, 11% and 22% of the way up their gaps, and differ by 11% of the gap. These results aren't independent: the hybrids start from r²SCAN's structures and spins, or from each other's, and try no other charge, and r²SCAN takes HSE06's band edges.", "formation_energy_from_the_elements_in_mid_gap": {"about": "The guest comes from its element at 0 K, and any atom that it replaces returns to its own, so no compound limits their chemical potentials. The Fermi level is in the middle of HSE06's gap, and each method has its own lowest charge there. The elements have r²SCAN's structures and magnetic orders in each method, but for weak moments and moves worth under 0.05 eV, and any change that r²SCAN found in a larger supercell is added in each. Unless it's noted otherwise, the r²SCAN and rev-vdW-DF2 values are VASP's, shifted by our DFT code's difference from it on single points in r²SCAN. The HSE06 value comes from the same code and supercells as its levels, with no dispersion forces. The rev-vdW-DF2 value comes from single points in VASP on r²SCAN's structures and spins, at each charge within 0.5 eV of the lowest in r²SCAN. HSE06's and rev-vdW-DF2's formation energies haven't been checked against measurements.", "r²SCAN": {"program": "VASP, shifted towards our DFT code", "charge": -1, "energy_eV": 3.54}, "HSE06": {"program": "our DFT code", "charge": -1, "energy_eV": 3.7, "by_charge_with_fermi_level_at_valence_band_top_eV": {"0": 5.94, "−1": 6.59, "−3": 17.15}}, "rev-vdW-DF2": {"program": "VASP, shifted towards our DFT code", "charge": -1, "energy_eV": 3.52}, "agreement": {"on_the_sign": "they agree", "spread_eV": 0.18, "spread_as_percent_of_the_mean_size": 5}}, "explaining_quantities": {"about": "These are for the first supercell, and the charges that came out stable, except those whose energy is only an estimate. Each functional relaxes from the last one's structure, and stops once it's predicted to gain under 8 meV more (16 in r²SCAN, after its first step), so distances may be a few hundredths of an Å off its own minimum, or still the last one's. One k-point can split bonds that should be equal, by as much as 6% for a soft centre in a narrow gap, and so a splitting of that size doesn't show a real distortion. A guest's move off its site may be false too. Orbitals are Kohn–Sham ones at the supercell's one k-point, which misses the band edges, and count from that functional's own valence-band top with no correction for the cell's charge, so they aren't transition levels. The nearest atoms needn't all be bonded.", "host_band_edges_on_r²SCAN's_structure_with_the_mean_potentials_aligned": {"r²SCAN": {"valence_band_top_eV": 0.0, "conduction_band_bottom_eV": 4.94}, "HSE06": {"valence_band_top_eV": -0.61, "conduction_band_bottom_eV": 5.17}}, "host_static_permittivity_in_r²SCAN_principal_values": [5.0, 5.1, 8.9], "r²SCAN": {"moments_and_shares": "within VASP's atomic spheres", "nearest_atoms_of_the_replaced_atom_Å": {"N": [1.69, 1.72, 1.73, 1.73]}, "by_charge": {"0": {"nearest_atoms_Å": {"N": [2.04, 2.05, 2.07, 2.14]}, "guest_off_its_site_Å": 0.25, "largest_move_of_a_host_atom_Å": 0.91, "percent_of_the_trapped_carrier_on_the_guest": 1}, "-1": {"nearest_atoms_Å": {"N": [2.05, 2.07, 2.1, 2.11]}, "guest_off_its_site_Å": 0.38, "largest_move_of_a_host_atom_Å": 1.0, "the_cell's_moment_μB": 0, "highest_filled_orbital": {"eV": 0.1, "percent_on_the_guest": 2}, "lowest_empty_orbital": {"eV": 4.97, "percent_on_the_guest": 32}}, "-3": {"nearest_atoms_Å": {"N": [2.32, 2.43, 2.63, 2.76], "C": [2.82]}, "guest_off_its_site_Å": 1.0, "largest_move_of_a_host_atom_Å": 2.23, "the_cell's_moment_μB": 0, "highest_filled_orbital": {"eV": 2.41, "percent_on_the_guest": 61}, "lowest_empty_orbital": {"eV": 5.11, "percent_on_the_guest": 0}}}}, "HSE06": {"moments_and_shares": "Hirshfeld's and Voronoi's, in our DFT code", "nearest_atoms_of_the_replaced_atom_Å": {"N": [1.69, 1.72, 1.73, 1.73]}, "by_charge": {"0": {"nearest_atoms_Å": {"N": [2.02, 2.04, 2.09, 2.19]}, "guest_off_its_site_Å": 0.47, "largest_move_of_a_host_atom_Å": 0.99, "the_cell's_moment_μB": 1, "moment_on_the_guest_μB": 0.02, "highest_filled_orbital": {"eV": 0.0, "percent_on_the_guest": 1}, "lowest_empty_orbital": {"eV": 1.18, "percent_on_the_guest": 1}}, "-1": {"nearest_atoms_Å": {"N": [2.05, 2.06, 2.08, 2.09]}, "guest_off_its_site_Å": 0.35, "largest_move_of_a_host_atom_Å": 0.97, "the_cell's_moment_μB": 0, "highest_filled_orbital": {"eV": 0.1, "percent_on_the_guest": 1}, "lowest_empty_orbital": {"eV": 5.91, "percent_on_the_guest": 13}}, "-3": {"nearest_atoms_Å": {"N": [2.32, 2.42, 2.61, 2.75], "C": [2.82]}, "guest_off_its_site_Å": 0.99, "largest_move_of_a_host_atom_Å": 2.2, "the_cell's_moment_μB": 0, "highest_filled_orbital": {"eV": 2.73, "percent_on_the_guest": 54}, "lowest_empty_orbital": {"eV": 5.99, "percent_on_the_guest": 0}}}}, "DD-RSH-CAM": {"moments_and_shares": "Hirshfeld's and Voronoi's, in our DFT code", "nearest_atoms_of_the_replaced_atom_Å": {"N": [1.69, 1.72, 1.73, 1.73]}, "by_charge": {"+1": {"nearest_atoms_Å": {"N": [1.98, 2.05, 2.12, 2.16]}, "guest_off_its_site_Å": 0.45, "largest_move_of_a_host_atom_Å": 0.99, "the_cell's_moment_μB": 2, "moment_on_the_guest_μB": 0.03, "highest_filled_orbital": {"eV": -0.08, "percent_on_the_guest": 1}, "lowest_empty_orbital": {"eV": 3.0, "percent_on_the_guest": 2}}, "0": {"nearest_atoms_Å": {"N": [2.0, 2.03, 2.07, 2.2]}, "guest_off_its_site_Å": 0.45, "largest_move_of_a_host_atom_Å": 0.96, "the_cell's_moment_μB": 1, "moment_on_the_guest_μB": 0.01, "highest_filled_orbital": {"eV": -0.03, "percent_on_the_guest": 1}, "lowest_empty_orbital": {"eV": 3.33, "percent_on_the_guest": 2}}, "-1": {"nearest_atoms_Å": {"N": [2.03, 2.04, 2.07, 2.08]}, "guest_off_its_site_Å": 0.31, "largest_move_of_a_host_atom_Å": 0.89, "the_cell's_moment_μB": 0, "highest_filled_orbital": {"eV": 0.08, "percent_on_the_guest": 1}, "lowest_empty_orbital": {"eV": 7.58, "percent_on_the_guest": 10}}, "-3": {"nearest_atoms_Å": {"N": [2.29, 2.42, 2.55, 2.77], "C": [2.86]}, "guest_off_its_site_Å": 0.93, "largest_move_of_a_host_atom_Å": 2.16, "the_cell's_moment_μB": 0, "highest_filled_orbital": {"eV": 3.28, "percent_on_the_guest": 56}, "lowest_empty_orbital": {"eV": 7.66, "percent_on_the_guest": 0}}}}}, "structure": {"host": {"relaxed_in": "r²SCAN", "relaxed_by": "our DFT code", "cell": {"a": 5.467, "b": 13.926, "c": 4.85}, "sites": [["Si", "8b", 0.097, 0.2023, 0], ["C", "4a", 0, 0, 0.0491], ["N", "8b", 0.0282, 0.0856, 0.0553], ["N", "8b", 0.1257, 0.228, 0.6543]], "starting_structure": "a calculated one from the Materials Project"}, "defect_in_r²SCAN": {"supercell_vectors_Å": [[10.935, 0.0, 0.0], [5.467, -6.963, -7.274], [5.467, 6.963, -7.274]], "the_16_nearest_atoms_from_the_guest_by_charge_Å": {"0": [["N", 0.26, 0.3, -2.0], ["N", 1.88, 0.33, 0.76], ["N", -1.19, 1.5, 0.78], ["N", -0.87, -1.81, 0.73], ["C", -0.57, -2.93, 0.4], ["Si", -0.88, 1.44, -2.52], ["Si", 1.85, 0.19, 2.43], ["Si", -0.99, 1.6, 2.45], ["Si", -2.65, 1.63, -0.06], ["N", 0.28, 0.59, 3.09], ["Si", 1.84, 0.1, -2.57], ["N", -2.39, 1.16, -1.72], ["Si", 2.89, 1.41, -0.05], ["N", 3.03, 1.08, -1.74], ["N", 2.34, -1.52, -2.37], ["N", -0.39, 3.03, -2.17]], "-1": [["N", -0.83, -1.66, 0.88], ["N", 0.32, 0.47, -1.99], ["N", 1.89, 0.49, 0.75], ["N", -1.13, 1.61, 0.75], ["C", -0.54, -2.77, 0.5], ["Si", 1.9, 0.34, 2.41], ["Si", -0.83, 1.58, -2.52], ["Si", -0.94, 1.72, 2.41], ["Si", -2.59, 1.74, -0.07], ["N", 0.34, 0.75, 3.09], ["Si", 1.89, 0.24, -2.57], ["N", -2.36, 1.29, -1.74], ["Si", 2.92, 1.55, -0.06], ["N", 2.37, -1.38, -2.37], ["N", 3.08, 1.22, -1.76], ["N", -3.75, 0.66, 0.68]], "-3": [["N", 0.6, 0.98, -2.01], ["N", 2.03, 1.16, 0.65], ["N", -0.88, 2.38, 0.66], ["N", 1.92, -1.98, 0.11], ["C", 0.94, -2.66, 0.14], ["Si", 2.1, 0.92, 2.27], ["N", -0.18, -3.25, 0.2], ["Si", -2.31, 2.34, -0.15], ["Si", -0.53, 2.07, -2.54], ["N", -2.09, 1.84, -1.81], ["Si", -0.68, 2.32, 2.29], ["N", 0.58, 1.34, 3.03], ["Si", 2.13, 0.8, -2.63], ["Si", 3.12, 2.11, -0.14], ["N", -3.5, 1.28, 0.6], ["N", 2.44, -0.69, 2.81]]}}}, "notes": {"on all the methods": ["Charges from +1 to −3 were calculated, in a supercell of 84 atoms whose images lie 10.9 Å apart. There, at one mean-value k-point, away from Γ, VASP relaxed 62 defect structures with PBEsol, and then, with r²SCAN, the best at each charge that the defect held. A relaxation stops, often at its first step in the second functional, once it is predicted to gain under 4 meV more in the first or 8 meV in the second (16 after its first step), and that gain is counted. One that runs out of steps may have up to 50 meV left. The size correction (after Kumagai and Oba) uses a static permittivity of 5.0 to 8.9 by axis. Of the structures in PBEsol, 28 began from random distortions, at charges of −1, −2 and −3. Where PBEsol left other forms near the best there, the lowest few were relaxed in r²SCAN too. Last, two in PBEsol began from the best structure of a nearby charge. That stage found no clearly lower state that is counted. Since the first supercell's size can decide between close structures, one more of them, at a charge of −3, was relaxed in r²SCAN in a larger one too. No clearly lower state came of that.", "Only the nearest neighbours are listed, so longer bonds may be left out.", "Every value leaves out spin–orbit coupling, which in r²SCAN hardly changes the host's gap.", "The host was relaxed with its symmetry kept. On a coarser k-mesh that both codes took, VASP's gap with the supercell's PAW files differs from our DFT code's in HSE06 by +0.001 eV (+0.0%), and in DD-RSH-CAM by +0.026 eV (+0.4%).", "DD-RSH-CAM's share of exact exchange comes from the electronic permittivity in r²SCAN, and wasn't made self-consistent. Fitted to the screening in the random-phase approximation on r²SCAN's bands, its inverse range is 1.31 Å⁻¹.", "The search can still miss a lower structure. In 91 settled defects of a random sample, twelve further random starting structures at each charge that they held lowered the least energy at some Fermi level by over 0.1 eV in 11, in r²SCAN's first supercell. The median of those falls was 0.4 eV (17% of the gap), and the largest 1.9 eV. Counting unstable charges too, 27 of 424 states fell by over 0.1 eV. This record's values include no such further random structures.", "To scale any error here, 0.1 eV is 1.7% of this crystal's gap in HSE06. The tests and other runs of ours that the methods' notes cite mostly used earlier builds of the programs."], "on r²SCAN": ["Aligned by the mean electrostatic potential, HSE06's valence-band top lies 0.61 eV below r²SCAN's, and its conduction-band bottom 0.23 eV above r²SCAN's, whose gap is 4.94 eV with the supercell's settings. Unless it is said below, a deep level stays put while those edges move, so its depth changes by that edge's shift.", "With r²SCAN, VASP also relaxed the states that are stable or nearly so in a larger supercell, of 168 atoms whose images lie 13.9 Å apart, and corrected them likewise. That changed their energies by +0.03 eV at 0 with the hole trapped, +0.04 eV at −1, +0.08 eV at −2 and +0.19 eV at −3. The results include those changes, while the structures and the relaxation that follows a capture are the first cell's. Any other charge takes the change of the nearest one that was repeated without a trapped carrier. Counting from the valence-band top, the first cell alone gave (0/−1) at 1.26 eV; (−1/−3) at 5.12 eV.", "At the level (0/−1) the hole is localised on and around one N (one with 1 C and 1 Si neighbours). Its energy is taken from the orbital that it empties, in the distorted cell with that orbital filled, since r²SCAN would spread it out, and moves with the valence-band top from r²SCAN to HSE06. The level (−1/−3) takes more than one electron at once, but there the charge −2 lies 0.06 eV higher, so near that a negative U isn't shown. It isn't known whether the defect can turn positive, since no starting structure put a second hole into the first one's distortion.", "At a charge of −1, it has 4 N at 2.05 to 2.11 Å, where Si had 4 N at 1.69 to 1.73 Å, and lies 0.4 Å off the site, and one N atom has moved 1.0 Å away from the defect's site. At a charge of −3, it has 4 N at 2.32 to 2.76 Å and 1 C at 2.82 Å, where Si had 4 N at 1.69 to 1.73 Å and 1 C at 2.88 Å, and lies 1.0 Å off the site, and one N atom has moved 2.2 Å away from the defect's site. At a charge of 0 the defect has the localised hole. 44% of its orbital is on one N, with 41% on another N nearby. The first N's bond to C, of 1.22 Å, hardly changes, and its bond to Si, of 1.68 Å, lengthens by 0.08 Å.", "By these energies the crystal can't form from N₂ at 1000 K and 1 bar (−1.03 eV for N), so, of the growths that its competing phases allow, the one that needs the least of that gas is taken, whether or not it is the best. These energies put the crystal 82 meV per atom above its competing phases of other formulas, so it is taken as level with them, which narrows the chemical potentials' range or fixes them.", "At a charge of 0 the defect can capture an electron from the conduction-band bottom, which frees 4.49 eV. The atoms then move, by 2.1 amu^½ Å in mass-weighted distance, and give 0.68 eV to phonons, so the emission peaks at 3.82 eV. Of that relaxation, 0.25 eV is the correction for the cell's size, mostly for the ions' polarisation beyond it. The motion and its forces are only those within the cell. By the forces that set off that motion, the phonons' mean energy is 81 meV, and so the Huang–Rhys factor is 8.3. That makes the band 0.55 eV wide at half its height in the cold, and 0.58 eV at 300 K. The two states' parabolas cross 5.4 eV up, which is the classical barrier to capture without light. Any error in HSE06's gap passes into these energies. Stiff modes rule the phonons' mean energy, so the Huang–Rhys factor is a lower bound. The electron is taken from its band's edge, though by this method it first traps itself in this crystal, by 1.38 eV, which would lower the zero-phonon line by as much. In our tests of an earlier version of this method in GaN, emission peaks were 0.15 to 0.9 eV too low, or 4 to 26% of its gap.", "By this method a hole also traps itself in the perfect crystal, by 0.30 eV, so no more than the rest of its depth binds it to the defect.", "With the Fermi level less than 2.09 eV below the conduction-band bottom its energy is below zero, so it would form until it had pushed the Fermi level back. No growth is in equilibrium with so unstable a crystal. ", "The supercell's shape and volume were held, and the strain around this In reaches its images, so the formation energies may be too high or too low.", "The size correction reaches 2.2 eV in the first supercell, so the energy at a charge of −3 is less sure. By this method, the last electron at a charge of −3 is bound hardly more deeply, if at all, than one that traps itself in the perfect crystal, which gains 1.38 eV with its self-interaction avoided. So it may belong or pass to the host, and that charge may not be stable. HSE06 often makes so wide a gap too narrow, by a few tenths of an eV or, in the widest, by over 2 eV, so levels may lie further from one edge or both than is given, and one just inside the true gap may be missed. The edges' error also passes into the formation energies of charged states, and of those with a shallow or localised carrier.", "The chemical potentials rest on energies at 0 K in r²SCAN, by our DFT code, of the elements, the host and any competing phases, each relaxed within its symmetry and searched for lower magnetic states in small cells. Those phases were picked from lists of known and predicted crystals by earlier calculations and learned potentials' estimates, so one may have been missed. Unmeasured cells that seem to be only the host with a little of the guest weren't counted.", "The potentials depend on a compound of which our lists have no measured structure. If it isn't really so stable, the defect would usually cost less."], "on HSE06": ["Our DFT code then relaxed the perfect cell and seven of the defect's structures in HSE06, on the same lattice. The perfect cell's atoms moved by up to 0.01 Å, which gained 0.07 eV, and the defect's structures were given the same moves beforehand. The valence-band top and the gap of 5.78 eV are HSE06's by our DFT code for the crystal's own cell, whose atoms were relaxed likewise, but on a k-mesh and with its symmetry kept. That widened the gap by 0.01 eV.", "At each structure's end our DFT code searched for a lower electronic state, with the net spin free. The atoms were held in that search, so it can miss a state that is lower only once they have moved. For the states that count it found none more than 0.03 eV lower.", "At a charge of +1 the defect was also relaxed from the structure and spin that it has in DD-RSH-CAM, which gave no clearly lower state that it holds tightly.", "With r²SCAN, VASP also relaxed the states that are stable or nearly so in a larger supercell, of 168 atoms whose images lie 13.9 Å apart, and corrected them likewise. That changed their energies by +0.03 eV at 0, +0.04 eV at −1, +0.08 eV at −2 and +0.19 eV at −3. HSE06 wasn't run in that cell, and its energies at those charges are given the same changes. Any other charge takes the change of the nearest one that was repeated without a trapped carrier. Where its own hole is spread and not trapped, that state takes the change of the one without it.", "As the Fermi level rises through the gap, the defect's charge goes from 0 to −1, then −3. (0/−1) lies 0.66 eV above the valence-band top and 5.13 eV below the conduction-band bottom. (−1/−3) lies 5.28 eV above the valence-band top and 0.50 eV below the conduction-band bottom. It takes more than one electron at once (negative U), and there the charge −2 lies 0.14 eV higher. No positive state was found to be stable in the gap (but no starting structure put a second hole into the first one's distortion).", "Counting from the valence-band top, the study from r²SCAN's energies, in HSE06's gap of 5.77 eV on r²SCAN's structure, has (0/−1) at 1.28 eV; (−1/−3) at 5.20 eV. That study's energy at a charge of 0 isn't plain r²SCAN's, whose self-interaction tends to spread a carrier. The trapped hole's energy is taken from its orbital, as calculated in the same structure without that carrier.", "At a charge of −1, it has 4 N at 2.05 to 2.09 Å, where Si had 4 N at 1.69 to 1.73 Å, and lies 0.3 Å off the site, and one N atom has moved 1.0 Å away from the defect's site. At a charge of 0, with one unpaired electron and 64% of the atoms' spin on one N, it has 4 N at 2.02 to 2.19 Å, where Si had 4 N at 1.69 to 1.73 Å, and lies 0.5 Å off the site, and one N atom has moved 1.0 Å away from the defect's site. At a charge of −3, it has 4 N at 2.32 to 2.75 Å and 1 C at 2.82 Å, where Si had 4 N at 1.69 to 1.73 Å and 1 C at 2.87 Å, and lies 1.0 Å off the site, and one N atom has moved 2.2 Å away from the defect's site.", "The defect's own relaxation in HSE06 gained 0.28 eV at +1, 0.22 eV at 0, 0.03 eV at −1, 0.02 eV at −2 and 0.02 eV at −3. With self-interaction taken out, the study in r²SCAN traps a hole 1.28 eV from the valence-band top, at a charge of 0. Methods can differ by half an eV or more on such a carrier, even on one structure.", "At a charge of 0 the defect can capture an electron from the conduction-band bottom, which frees 5.13 eV. The atoms then move, by 2.2 amu^½ Å in mass-weighted distance, and give 0.97 eV to phonons, so the emission peaks at 4.16 eV. Of that relaxation, 0.26 eV is the correction for the cell's size, mostly for the ions' polarisation beyond it. The motion and its forces are only those within the cell. By the forces that set off that motion, the phonons' mean energy is 101 meV, and so the Huang–Rhys factor is 9.6. That makes the band 0.73 eV wide at half its height in the cold, and 0.75 eV at 300 K. The two states' parabolas cross 4.5 eV up, which is the classical barrier to capture without light. Any error in HSE06's gap passes into these energies. Stiff modes rule the phonons' mean energy, so the Huang–Rhys factor is a lower bound. This hybrid's light, as it's calculated here, wasn't checked against measurement.", "In the study in r²SCAN, the last electron at a charge of −3 is bound hardly more deeply, if at all, than one that traps itself in the perfect crystal, which gains 1.38 eV with its self-interaction avoided. So it may belong or pass to the host, and that charge may not be stable. HSE06 often makes so wide a gap too narrow, by a few tenths of an eV or, in the widest, by over 2 eV, so levels may lie further from one edge or both than is given, and one just inside the true gap may be missed.", "The search can miss holes that are trapped on separate anions, and the hybrid was given a further start for them only where its notes say so, on one choice of atoms. So a state with several holes may lie lower than any here, by some tenths of an eV or more, which would move or add levels on the valence band's side."], "on DD-RSH-CAM": ["Our DFT code then relaxed the perfect cell and seven of the defect's structures in DD-RSH-CAM, on the same lattice. The perfect cell's atoms moved by up to 0.05 Å, which gained 0.36 eV, and the defect's structures were given the same moves beforehand. The valence-band top and the gap of 7.46 eV are DD-RSH-CAM's by our DFT code for the crystal's own cell, whose atoms were relaxed likewise, but on a k-mesh and with its symmetry kept. That widened the gap by 0.04 eV. DD-RSH-CAM's share of exact exchange falls from 100% at short range to 30% at long range, which is the inverse of the crystal's electronic permittivity, and is half way between at 0.4 Å.", "At each structure's end our DFT code searched for a lower electronic state, with the net spin free. The atoms were held in that search, so it can miss a state that is lower only once they have moved. For the states that count it found none more than 0.03 eV lower.", "At a charge of +1 the defect was also relaxed from the structure and spin that it has in HSE06, which gave the state that counts, whose gain on relaxing is from there.", "With r²SCAN, VASP also relaxed the states that are stable or nearly so in a larger supercell, of 168 atoms whose images lie 13.9 Å apart, and corrected them likewise. That changed their energies by +0.03 eV at 0, +0.04 eV at −1, +0.08 eV at −2 and +0.19 eV at −3. DD-RSH-CAM wasn't run in that cell, and its energies at those charges are given the same changes. Any other charge takes the change of the nearest one that was repeated without a trapped carrier. Where its own hole is spread and not trapped, that state takes the change of the one without it.", "As the Fermi level rises through the gap, the defect's charge goes from +1 to 0, then −1, then −3. (+1/0) lies 0.87 eV above the valence-band top and 6.58 eV below the conduction-band bottom. (0/−1) lies 1.64 eV above the valence-band top and 5.82 eV below the conduction-band bottom. (−1/−3) lies 6.41 eV above the valence-band top and 1.05 eV below the conduction-band bottom. It takes more than one electron at once (negative U), and there the charge −2 lies 0.11 eV higher.", "Counting from the valence-band top, the study from r²SCAN's energies, in HSE06's gap of 5.8 eV, has (0/−1) at 1.28 eV; (−1/−3) at 5.20 eV. That puts (0/−1) 4.49 eV and (−1/−3) 0.58 eV below HSE06's conduction-band bottom. That study's energy at a charge of 0 isn't plain r²SCAN's, whose self-interaction tends to spread a carrier. The trapped hole's energy is taken from its orbital, as calculated in the same structure without that carrier.", "At a charge of −1, it has 4 N at 2.03 to 2.08 Å, where Si had 4 N at 1.69 to 1.73 Å, and lies 0.3 Å off the site, and one N atom has moved 0.9 Å away from the defect's site. At a charge of 0, with one unpaired electron and 74% of the atoms' spin on one N, it has 4 N at 2.00 to 2.20 Å, where Si had 4 N at 1.69 to 1.73 Å, and lies 0.4 Å off the site, and one N atom has moved 1.0 Å away from the defect's site. At a charge of +1, with two unpaired electrons and 74% of the atoms' spin on two N, it has 4 N at 1.98 to 2.16 Å, where Si had 4 N at 1.69 to 1.73 Å, and lies 0.4 Å off the site, and one N atom has moved 1.0 Å away from the defect's site. At a charge of −3, it has 4 N at 2.29 to 2.77 Å, where Si had 4 N at 1.69 to 1.73 Å, and lies 0.9 Å off the site, and one N atom has moved 2.2 Å away from the defect's site.", "The defect's own relaxation in DD-RSH-CAM gained 0.15 eV at +1, 0.64 eV at 0, 0.15 eV at −1, 0.14 eV at −2 and 0.26 eV at −3. With self-interaction taken out, the study in r²SCAN traps a hole 1.28 eV from the valence-band top, at a charge of 0. Methods can differ by half an eV or more on such a carrier, even on one structure.", "At a charge of 0 the defect can capture an electron from the conduction-band bottom, which frees 5.82 eV. The atoms then move, by 2.3 amu^½ Å in mass-weighted distance, and give 1.19 eV to phonons, so the emission peaks at 4.63 eV. Of that relaxation, 0.27 eV is the correction for the cell's size, mostly for the ions' polarisation beyond it. The motion and its forces are only those within the cell. By the forces that set off that motion, the phonons' mean energy is 100 meV, and so the Huang–Rhys factor is 12. That makes the band 0.81 eV wide at half its height in the cold, and 0.83 eV at 300 K. The two states' parabolas cross 4.5 eV up, which is the classical barrier to capture without light. Any error in DD-RSH-CAM's gap passes into these energies. Stiff modes rule the phonons' mean energy, so the Huang–Rhys factor is a lower bound. This hybrid's light, as it's calculated here, wasn't checked against measurement.", "No starting structure put a second hole into the first one's distortion, so a state with two may lie lower than any here, which would deepen its level or add one.", "In the study in r²SCAN, the last electron at a charge of −3 is bound hardly more deeply, if at all, than one that traps itself in the perfect crystal, which gains 1.38 eV with its self-interaction avoided. So it may belong or pass to the host, and that charge may not be stable.", "The search can miss holes that are trapped on separate anions, and the hybrid was given a further start for them only where its notes say so, on one choice of atoms. So a state with several holes may lie lower than any here, by some tenths of an eV or more, which would move or add levels on the valence band's side."]}, "run_times": ["HSE06 single point, with a search for lower states, in our DFT code, 2 runs (84 atoms): 256 to 262 s each on 8 vCPUs (AMD EPYC, Intel Xeon).", "HSE06 relaxation, with a search for lower states, in our DFT code, 8 runs (84 atoms): 236 to 1,877 s each on 8 vCPUs (AMD EPYC, Intel Xeon).", "HSE06 band edges of the host in our DFT code (14 atoms): 15 s on 16 vCPUs (AMD EPYC).", "HSE06 relaxation of the host's own cell in our DFT code (14 atoms): 46 s on 8 vCPUs (Intel Xeon).", "HSE06 band edges of the host in our DFT code (14 atoms): 40 s on 8 vCPUs (AMD EPYC).", "DD-RSH-CAM single point, with a search for lower states, in our DFT code, 2 runs (84 atoms): 155 to 283 s each on 8 vCPUs (AMD EPYC).", "DD-RSH-CAM relaxation, with a search for lower states, in our DFT code, 8 runs (84 atoms): 471 to 4,273 s each on 8 vCPUs (AMD EPYC, Intel Xeon).", "DD-RSH-CAM band edges of the host in our DFT code (14 atoms): 22 s on 16 vCPUs (AMD EPYC).", "DD-RSH-CAM relaxation of the host's own cell in our DFT code (14 atoms): 86 s on 8 vCPUs (AMD EPYC).", "DD-RSH-CAM band edges of the host in our DFT code (14 atoms): 120 s on 8 vCPUs (Intel Xeon).", "HSE06 single point of a reference in our DFT code, 2 runs (1 to 2 atoms): 13 to 24 s each on 8 vCPUs (AMD EPYC).", "r²SCAN single point, with a search for lower states, in our DFT code, 4 runs (84 atoms): 35 to 69 s each on 8 vCPUs (AMD EPYC, Intel Xeon).", "r²SCAN single point of a reference in our DFT code, 2 runs (1 to 2 atoms): 3 to 5 s each on 8 vCPUs (AMD EPYC).", "G₀W₀ of the host in our DFT code (14 atoms): 20 s on 16 vCPUs (Intel Xeon).", "G₀W₀ of a doped supercell in our DFT code, 2 runs (84 atoms): 118 to 135 s each on 16 vCPUs (Intel Xeon)."]}